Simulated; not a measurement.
{"formula": "PtGaSn", "space_group": "F-43m", "property": "orbital make-up of the electronic states", "method": {"name": "r²SCAN, with Löwdin's projections of the states", "program": "our DFT code", "known_error": "In our tests on 61 crystals, our DFT code and VASP agreed within 0.05 eV on a centre and 1 point on a share nine times in ten, but another choice of orbitals often changes a share by 10 to 60% of itself, and typically moves a centre by 0.1 eV, or by 0.3 for an early metal's d and 0.7 for a metal's p."}, "notes": ["Our DFT code projects the states on free atoms' orbitals, made orthogonal by Löwdin's method, and our own script averages over energy, so counts and shares are approximate.", "A shell's centre is the mean energy of the middle 80% of its filled states, over all its element's atoms, and its marks are the means around their 10% and 90% points. Its count includes its share of the bonds, so a formally empty shell has one too.", "Energies are from the Fermi level, and states are counted down to −12 eV, or −17 for Ga 4s, Ga 4p, Sn 5s and Sn 5p. A shell may have gaps between its marks, so its centre is a mean and needn't be a level. Weight in a distant band can pull a mark far out, and the centre too.", "Densities of states are of both spins, and are converged to about 5%, except beside narrow peaks and in dips. Those at the Fermi level are averaged over about 0.1 eV, so beside a steep edge they take in its tail.", "The rest of the states lies in shells that aren't named, such as most elements' outer s, or in no orbital, as between the atoms. Most metals' empty p shells aren't projected on, so their neighbours' counts and shares take in part of that weight.", "These states are calculated without spin–orbit coupling, which would split Pt 5d and Sn 5p."], "structure": {"cell": {"a": 6.213}, "sites": [["Pt", "4a", 0, 0, 0], ["Ga", "4c", 0.25, 0.25, 0.25], ["Sn", "4d", 0.75, 0.75, 0.75]], "relaxed_in": "r²SCAN", "starting_structure": "a calculated one from the Open Quantum Materials Database"}, "values": {"filled_shells": {"Pt 5d": {"electrons_per_atom": 9.0, "centre_eV": -3.99, "lower_mark_eV": -5.8, "upper_mark_eV": -2.3}, "Ga 4s": {"electrons_per_atom": 1.2, "centre_eV": -6.44, "lower_mark_eV": -9.8, "upper_mark_eV": -1.3}, "Ga 4p": {"electrons_per_atom": 2.0, "centre_eV": -4.03, "lower_mark_eV": -9.1, "upper_mark_eV": -0.7}, "Sn 5s": {"electrons_per_atom": 1.3, "centre_eV": -7.75, "lower_mark_eV": -10.3, "upper_mark_eV": -1.8}, "Sn 5p": {"electrons_per_atom": 2.4, "centre_eV": -3.94, "lower_mark_eV": -7.8, "upper_mark_eV": -0.7}}, "states_at_the_fermi_level_per_eV_per_atom": 0.3, "mean_states_per_eV_per_atom_in_ranges_from_the_fermi_level": {"−1.5 to 0 eV": 0.41, "−0.3 to 0 eV": 0.32, "0 to 0.3 eV": 0.29, "0 to 1.5 eV": 0.26}, "shares_at_the_fermi_level_percent": {"Sn 5p": 36, "Ga 4p": 30, "Pt 5d": 15, "Ga 4s": 6, "Sn 5s": 5, "the rest": 8}, "states_at_the_fermi_level_per_eV_per_atom_of_its_element": {"Pt 5d": 0.13, "Ga 4s": 0.052, "Ga 4p": 0.27, "Sn 5s": 0.043, "Sn 5p": 0.32}}, "ground_state": {"method": "r²SCAN", "program": "our DFT code", "energy_above_hull_meV_per_atom": 0, "magnetic_order": "none"}, "notes_on_the_results": {"notes": ["Within 1.5 eV of the Fermi level the density of states, per eV and atom and averaged over about 0.1 eV, is highest (0.48) at the lower end of that range. Within 1.5 eV of the Fermi level it is lowest (0.23) at +0.60 eV."]}, "run_times": {"this_property": ["Our DFT code, r²SCAN single point with density of states (3 atoms, 10×10×10 k-mesh, 18×18×18 k-mesh for the density of states): 14 s on 4 vCPUs (AMD EPYC)."]}}